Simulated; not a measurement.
{"material": "amorphous Al₀.₉Si₀.₁O₁.₃₃N₀.₁₅ on 4H-SiC", "family": "amorphous insulators on GaN and silicon carbide", "design": {"channel": "4H-SiC", "host": "Al", "guest": "Si", "share": 0.1, "nitrogen": 0.1}, "what": "one cell of amorphous Al₀.₉Si₀.₁O₁.₃₃N₀.₁₅", "formula": "Al45N7O67Si5", "method": "Quenched from the melt with the learned potential PET-MAD, which also gave the vibrations, and relaxed with its cell in r²SCAN (our DFT code). The gap with vibrations is from one snapshot, so its difference from the gap at rest is noisy. A gap is at Γ. It passes over one filled level for every 20 anions, and up to as many empty ones that are spread over fewer than ten atoms. Our DFT code is version 0.2.0, and VASP is version 6.6.1, in our patched build r10. PET-MAD gives forces in two ways, as the gradient of its energy and by a quicker direct prediction, which needn't agree with it. This cell was quenched with the gradient, and the glasses in the method's own check against measurements with the direct forces. The optical permittivity is from r²SCAN in VASP.", "check_against_measurements": {"summary": "Barriers for holes were compared with 18 photoemission values from three groups, mostly of simple oxides on GaN. A change of insulator within one group's values was 0.63 eV off, against 1.03 eV for predicting no change, but among the metal oxides alone it was hardly better than predicting no change. Barriers for electrons failed the same check (1.6 eV off, no better than no change), and oxynitrides, the interface's own dipole and the other properties are unchecked.", "properties": {"barrier for holes": {"bar": "missed, with an error in a change of 0.63 eV, where 0.5 was allowed and predicting no change gives 1.03", "least_change_taken_as_resolved": "0.65 eV"}}, "failed": {"barrier for electrons": "an error in a change of 1.63 eV, against a bar of 0.50 and 1.60 for predicting no change"}}, "known_limit": "Against 12 measured cases on GaN and SiC, ten of this method's conduction edges were within about 0.8 eV, as often high as low. MgO's was about 3 eV too low, and that of an oxide of Al and Ti 1.5 eV too high. So a change in the barrier for electrons between insulators was no better than predicting none.", "caveats": ["By our own rule, a cell is partly crystallised if its cations' strongest Bragg peak is over half a perfect crystal's. Glassy ones have 0.15 to 0.4 of it, and some lie between.", "The hybrid's gaps of these glasses can miss those of real films by about 2 eV either way. Silica's is 9.9 eV against a measured 8.9 (Afanas'ev and Stesmans, 2000), and MgO's barriers on GaN are 2.3 eV for holes and 0.1 for electrons, against a measured 1.2 and 2.8 (Supardan and colleagues, 2019)."], "quench_ps": 13.8, "partly_crystallised": false, "density_g_cm3": 2.958, "optical_permittivity_zz": 2.826, "gap_ev": {"r2scan": 3.907, "hse06": 4.879, "dielectric_dependent_pbe0": 6.623, "dielectric_dependent_pbe0_with_vibrations": 6.142}, "cations": {"Al": {"anions_around": 4.533, "median_bond_angstrom": 1.817}, "Si": {"anions_around": 4.2, "median_bond_angstrom": 1.659}}, "largest_force_left_ev_angstrom": 0.029, "structure_from_learned_potential": {"lattice_angstrom": [[11.249, 0.0, 0.0], [0.0, 11.249, 0.0], [0.0, 0.0, 11.249]], "sites_fractional": [["Al", 0.9295, 0.5002, 0.4137], ["Al", 0.6567, 0.6707, 0.9137], ["O", 0.5143, 0.8176, 0.2919], ["Al", 0.1832, 0.4237, 0.0208], ["N", 0.6767, 0.6096, 0.2197], ["O", 0.6718, 0.5661, 0.8061], ["O", 0.6528, 0.9296, 0.6153], ["Al", 0.7865, 0.8165, 0.0542], ["Al", 0.6291, 0.1959, 0.8641], ["O", 0.6404, 0.8309, 0.1176], ["Al", 0.3548, 0.5104, 0.6386], ["O", 0.6531, 0.1995, 0.2499], ["Al", 0.3061, 0.2589, 0.4744], ["O", 0.4854, 0.5215, 0.5578], ["N", 0.3123, 0.1656, 0.5981], ["O", 0.6406, 0.4068, 0.1211], ["Al", 0.9576, 0.4278, 0.6344], ["Si", 0.9355, 0.6891, 0.7351], ["O", 0.772, 0.9782, 0.2014], ["Al", 0.5401, 0.7155, 0.16], ["O", 0.7793, 0.6471, 0.0076], ["O", 0.6291, 0.4167, 0.4014], ["O", 0.672, 0.4203, 0.648], ["O", 0.6923, 0.8248, 0.8899], ["Si", 0.1874, 0.4461, 0.7761], ["Al", 0.6477, 0.2523, 0.0995], ["O", 0.9495, 0.1872, 0.2104], ["O", 0.1596, 0.0921, 0.2705], ["Al", 0.0226, 0.7462, 0.2132], ["O", 0.4369, 0.5814, 0.7662], ["O", 0.4488, 0.2737, 0.4116], ["Al", 0.282, 0.7908, 0.0901], ["Al", 0.5829, 0.5556, 0.6782], ["O", 0.8476, 0.0645, 0.381], ["O", 0.6775, 0.0454, 0.822], ["Al", 0.7968, 0.6827, 0.3027], ["O", 0.1977, 0.5159, 0.2654], ["O", 0.8163, 0.6095, 0.4476], ["Al", 0.2596, 0.8646, 0.5461], ["Al", 0.3828, 0.6012, 0.9197], ["O", 0.4205, 0.0765, 0.2962], ["O", 0.3108, 0.7563, 0.932], ["O", 0.5476, 0.1737, 0.0108], ["Al", 0.7131, 0.3456, 0.516], ["O", 0.4372, 0.9746, 0.9184], ["Al", 0.4066, 0.1302, 0.944], ["O", 0.8709, 0.7778, 0.1874], ["Al", 0.4662, 0.4297, 0.433], ["O", 0.6139, 0.7058, 0.5988], ["O", 0.8985, 0.9101, 0.0026], ["N", 0.1148, 0.979, 0.5426], ["O", 0.211, 0.5568, 0.881], ["Si", 0.129, 0.635, 0.5731], ["Al", 0.6053, 0.4735, 0.2599], ["O", 0.3208, 0.3874, 0.7407], ["Al", 0.2983, 0.0655, 0.1955], ["O", 0.5223, 0.6512, 0.9938], ["O", 0.8898, 0.3173, 0.7427], ["O", 0.3053, 0.4274, 0.4934], ["Al", 0.9284, 0.26, 0.0693], ["Al", 0.1575, 0.1112, 0.9517], ["Al", 0.0843, 0.2415, 0.2679], ["O", 0.8659, 0.3843, 0.5077], ["Al", 0.5513, 0.1608, 0.3655], ["O", 0.1199, 0.9607, 0.9296], ["Al", 0.7621, 0.735, 0.5311], ["Al", 0.0218, 0.472, 0.184], ["O", 0.3757, 0.6864, 0.1623], ["O", 0.8372, 0.0365, 0.6094], ["O", 0.07, 0.1314, 0.7172], ["O", 0.2332, 0.714, 0.5174], ["O", 0.3307, 0.4829, 0.0463], ["O", 0.0075, 0.3914, 0.3203], ["O", 0.0356, 0.7236, 0.6331], ["N", 0.763, 0.8234, 0.3895], ["O", 0.2695, 0.1387, 0.8376], ["O", 0.4946, 0.8401, 0.7579], ["O", 0.3094, 0.925, 0.1429], ["O", 0.2694, 0.9184, 0.7041], ["O", 0.9334, 0.9523, 0.7794], ["Si", 0.994, 0.8928, 0.8996], ["Al", 0.3526, 0.2329, 0.7341], ["O", 0.8838, 0.4182, 0.1064], ["Al", 0.7788, 0.9409, 0.7262], ["Al", 0.7306, 0.0494, 0.4927], ["Al", 0.5806, 0.9312, 0.8697], ["O", 0.6003, 0.0058, 0.3923], ["O", 0.1847, 0.2828, 0.3824], ["O", 0.1095, 0.33, 0.13], ["Al", 0.1012, 0.6562, 0.9573], ["Al", 0.3331, 0.54, 0.1955], ["O", 0.0301, 0.8755, 0.3103], ["O", 0.8257, 0.7787, 0.6751], ["O", 0.7021, 0.3283, 0.8818], ["O", 0.4501, 0.489, 0.2854], ["O", 0.2782, 0.9124, 0.3921], ["O", 0.4364, 0.8673, 0.5309], ["O", 0.7866, 0.192, 0.0715], ["O", 0.2099, 0.5616, 0.6744], ["O", 0.0722, 0.5343, 0.0487], ["Al", 0.4352, 0.9278, 0.3711], ["Al", 0.6519, 0.8964, 0.2751], ["O", 0.1297, 0.745, 0.0969], ["O", 0.0153, 0.1915, 0.9492], ["Al", 0.7587, 0.5179, 0.0966], ["N", 0.0039, 0.7436, 0.8642], ["Al", 0.3494, 0.8726, 0.8292], ["O", 0.962, 0.6038, 0.2701], ["Al", 0.0248, 0.2611, 0.7988], ["Al", 0.1629, 0.4408, 0.4009], ["Al", 0.9874, 0.02, 0.6402], ["Al", 0.7715, 0.4306, 0.7792], ["N", 0.9007, 0.5447, 0.7339], ["O", 0.2847, 0.1433, 0.0544], ["O", 0.1493, 0.3511, 0.8864], ["O", 0.0958, 0.3697, 0.6893], ["O", 0.6651, 0.1953, 0.494], ["Al", 0.8739, 0.9197, 0.313], ["N", 0.0622, 0.5224, 0.5031], ["Al", 0.8023, 0.1296, 0.2307], ["O", 0.4812, 0.2009, 0.8099], ["Al", 0.1356, 0.9764, 0.3785], ["Al", 0.206, 0.066, 0.6603], ["Si", 0.5443, 0.8344, 0.6195]]}, "structure_after_r2scan": {"lattice_angstrom": [[11.207, 0.183, -0.005], [0.183, 11.199, -0.215], [-0.005, -0.215, 11.3]], "sites_fractional": [["Al", 0.9274, 0.4912, 0.4245], ["Al", 0.6683, 0.666, 0.9228], ["O", 0.5189, 0.8064, 0.3035], ["Al", 0.1811, 0.426, 0.0224], ["N", 0.6822, 0.6015, 0.2041], ["O", 0.668, 0.6086, 0.7836], ["O", 0.6547, 0.9424, 0.6076], ["Al", 0.784, 0.8691, 0.0695], ["Al", 0.629, 0.1992, 0.8671], ["O", 0.6373, 0.8378, 0.1319], ["Al", 0.3521, 0.5115, 0.6431], ["O", 0.652, 0.1862, 0.2566], ["Al", 0.3051, 0.2601, 0.4757], ["O", 0.4785, 0.5289, 0.5568], ["N", 0.3141, 0.1648, 0.5958], ["O", 0.6296, 0.3894, 0.1346], ["Al", 0.9483, 0.427, 0.6487], ["Si", 0.9303, 0.7, 0.7346], ["O", 0.7834, 0.9714, 0.2036], ["Al", 0.5433, 0.7141, 0.1596], ["O", 0.7741, 0.5538, 0.9589], ["O", 0.6289, 0.4189, 0.406], ["O", 0.6706, 0.4288, 0.6567], ["O", 0.6999, 0.8231, 0.923], ["Si", 0.1838, 0.4473, 0.778], ["Al", 0.6393, 0.2361, 0.1114], ["O", 0.9523, 0.1818, 0.21], ["O", 0.1615, 0.0891, 0.2712], ["Al", 0.0197, 0.7433, 0.1987], ["O", 0.4344, 0.5806, 0.7685], ["O", 0.4463, 0.2755, 0.4085], ["Al", 0.2822, 0.7894, 0.0811], ["Al", 0.5789, 0.5668, 0.6704], ["O", 0.8466, 0.0683, 0.3845], ["O", 0.6825, 0.0402, 0.8238], ["Al", 0.8079, 0.6734, 0.2832], ["O", 0.2022, 0.5188, 0.267], ["O", 0.8107, 0.6004, 0.4346], ["Al", 0.259, 0.8623, 0.5441], ["Al", 0.3926, 0.6019, 0.9231], ["O", 0.4185, 0.0687, 0.3013], ["O", 0.3231, 0.7561, 0.9266], ["O", 0.5472, 0.1667, 0.0102], ["Al", 0.7101, 0.3507, 0.5244], ["O", 0.443, 0.9704, 0.9163], ["Al", 0.4076, 0.1263, 0.9407], ["O", 0.8702, 0.7622, 0.1521], ["Al", 0.4621, 0.4328, 0.432], ["O", 0.6134, 0.7143, 0.5756], ["O", 0.8993, 0.9432, 0.0023], ["N", 0.1182, 0.9798, 0.5397], ["O", 0.1964, 0.557, 0.885], ["Si", 0.1277, 0.6369, 0.5784], ["Al", 0.6077, 0.4779, 0.2668], ["O", 0.32, 0.3879, 0.7414], ["Al", 0.3, 0.0635, 0.1933], ["O", 0.5314, 0.6486, 0.9983], ["O", 0.8889, 0.3328, 0.7648], ["O", 0.3036, 0.4287, 0.4967], ["Al", 0.9219, 0.2458, 0.0692], ["Al", 0.1614, 0.1105, 0.9495], ["Al", 0.0864, 0.2429, 0.2656], ["O", 0.8666, 0.3791, 0.5174], ["Al", 0.5484, 0.1564, 0.3703], ["O", 0.1229, 0.9607, 0.9264], ["Al", 0.7644, 0.7303, 0.5212], ["Al", 0.0128, 0.4673, 0.1826], ["O", 0.3773, 0.6882, 0.1589], ["O", 0.8418, 0.0466, 0.6075], ["O", 0.0725, 0.1353, 0.7193], ["O", 0.2367, 0.7095, 0.527], ["O", 0.3294, 0.4869, 0.0439], ["O", 0.0034, 0.3922, 0.3193], ["O", 0.0348, 0.7328, 0.6386], ["N", 0.7761, 0.8159, 0.3812], ["O", 0.2727, 0.1365, 0.8352], ["O", 0.509, 0.8412, 0.7513], ["O", 0.3129, 0.9218, 0.1403], ["O", 0.2737, 0.9168, 0.7032], ["O", 0.9365, 0.9575, 0.7752], ["Si", 0.9917, 0.9034, 0.9], ["Al", 0.3553, 0.2322, 0.7335], ["O", 0.8805, 0.399, 0.113], ["Al", 0.7834, 0.9523, 0.7161], ["Al", 0.7288, 0.0571, 0.4972], ["Al", 0.5898, 0.9251, 0.8716], ["O", 0.6073, 0.0053, 0.3944], ["O", 0.1857, 0.2862, 0.3805], ["O", 0.1165, 0.3313, 0.1332], ["Al", 0.081, 0.6507, 0.9568], ["Al", 0.3346, 0.5447, 0.1959], ["O", 0.0297, 0.8735, 0.3013], ["O", 0.8205, 0.7894, 0.6687], ["O", 0.6907, 0.3364, 0.8849], ["O", 0.4513, 0.4961, 0.289], ["O", 0.2744, 0.8965, 0.3865], ["O", 0.4354, 0.8794, 0.5298], ["O", 0.7815, 0.1795, 0.0759], ["O", 0.2049, 0.5622, 0.6797], ["O", 0.0582, 0.5313, 0.0497], ["Al", 0.4278, 0.9202, 0.3696], ["Al", 0.6532, 0.8884, 0.2865], ["O", 0.1312, 0.7426, 0.0871], ["O", 0.0173, 0.1914, 0.9504], ["Al", 0.7463, 0.4825, 0.0856], ["N", 0.9889, 0.7511, 0.8699], ["Al", 0.3585, 0.868, 0.824], ["O", 0.9644, 0.6087, 0.2644], ["Al", 0.0262, 0.267, 0.8061], ["Al", 0.1658, 0.447, 0.3985], ["Al", 0.9926, 0.0241, 0.6407], ["Al", 0.7663, 0.4571, 0.8032], ["N", 0.8956, 0.558, 0.7301], ["O", 0.2874, 0.1399, 0.054], ["O", 0.1517, 0.3489, 0.8863], ["O", 0.0917, 0.3716, 0.6914], ["O", 0.6593, 0.2013, 0.5009], ["Al", 0.8789, 0.9222, 0.3243], ["N", 0.0623, 0.5283, 0.5014], ["Al", 0.8064, 0.1266, 0.2349], ["O", 0.4825, 0.1971, 0.8108], ["Al", 0.1368, 0.9731, 0.3742], ["Al", 0.2115, 0.0672, 0.6617], ["Si", 0.5496, 0.8449, 0.6104]]}, "run_times": ["r²SCAN and HSE06 on the channel's crystal in our DFT code (8 atoms): 8 s on 16 vCPUs (Intel Xeon).", "melt and quench of the insulator on the channel with PET-MAD, 10 runs (296 atoms): 666 to 1,850 s each on 16 vCPUs (AMD EPYC, Intel Xeon).", "r²SCAN relaxation of the stack in our DFT code, 10 runs (392 atoms): 153 to 398 s each on 16 vCPUs (AMD EPYC, Intel Xeon).", "melt, quench and vibrations of the glass with PET-MAD, on its energy's gradient, 6 runs (124 atoms): 4,010 to 4,184 s each on 4 vCPUs (AMD EPYC).", "r²SCAN relaxation of the glass in our DFT code, 6 runs (124 atoms): 104 to 525 s each on 16 vCPUs (AMD EPYC, Intel Xeon).", "levels of the glass in our DFT code, once with HSE06 and twice with dielectric-dependent PBE0, 6 runs (124 atoms): 136 to 225 s each on 16 vCPUs (AMD EPYC, Intel Xeon)."]}